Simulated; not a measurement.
{"formula": "SrMgRu2O8", "space_group": "P-3m1", "property": "Bader charges", "method": {"name": "r²SCAN, with Bader's analysis of the density", "program": "our DFT code", "known_error": "In our tests on over 100 crystals, our DFT code's and VASP's mean charges of an element differed by 0.01 e in the median, and by about 0.3 e at most, in perchlorates, where our DFT code's match a calculation with all the electrons."}, "notes": ["Sites are numbered by element in the order of the structure's list, and are given only where an element's atoms differ by 0.05 e or more.", "A Bader charge is not an oxidation state: in a salt it's usually smaller, and in an alloy it also counts how the atoms share the space.", "Our own script averages the atoms' charges, and gives any maximum of the density on a bond between two like atoms of a non-metal or metalloid to those atoms.", "The remaining notes are on the crystal's structure and ground state.", "r²SCAN can choose the wrong magnetic order, or give one to a crystal that really has none."], "caution": "The crystal's structure or ground state is in some doubt; see the notes after the results.", "values": {"mean_charges_e": {"Sr": 1.7, "Mg": 1.78, "Ru": 2.14, "O": -0.97}, "charges_of_unlike_sites_e": {"O1": -0.84, "O2": -1.02}, "mean_basin_volumes_Å3": {"Sr": 17.6, "Mg": 4.7, "Ru": 12.8, "O": 17.0}}, "structure": {"cell": {"a": 5.657, "c": 6.851}, "sites": [["Sr", "1a", 0, 0, 0], ["Mg", "1b", 0, 0, 0.5], ["Ru", "2d", "1/3", "2/3", 0.2375], ["O", "2d", "1/3", "2/3", 0.9815], ["O", "6i", 0.1587, 0.8413, 0.3034]], "relaxed_in": "r²SCAN", "starting_structure": "a calculated one from the Alexandria database"}, "ground_state": {"method": "r²SCAN", "program": "our DFT code", "energy_above_hull_meV_per_atom": 129, "magnetic_order": "antiferromagnetic"}, "notes_on_the_results": {"notes": ["The basins leave out 3% of the cell, where the density is under 0.001 electrons per bohr³.", "The remaining notes are on the crystal's structure and ground state.", "Without a U, the gap in r²SCAN of a compound with moments on an open d shell can be several times too narrow.", "The ground state leaves out spin–orbit coupling, which is strong on Ru, and can change or remove the moments, and with them the order and any gap."]}, "run_times": {"this_property": ["Our DFT code, r²SCAN single point with Bader charges (24 atoms, 144 k-points, spin-polarised): 28 s on 16 vCPUs (AMD EPYC)."]}}